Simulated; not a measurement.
{"subject": "Diffusion of one W adatom on Al(111) under 3% of biaxial compression", "series": ["Adatoms on Al(111) under 3% of biaxial compression, in which the adatom changes", "W adatoms on Al(111), under strain, in which the biaxial strain changes"], "substrate": "The cell has Al₆₄ and one adatom, in 10.95 × 10.95 Å at 60°, and is 22.4 Å high. It was cut from the fcc crystal (a = 3.990 Å in r²SCAN+rVV10), with close-packed rows along x, and its lowest 32 atoms are held. The clean slab was relaxed in each semilocal method, also from one random shake, which found nothing lower by over 0.02 eV. No other reconstruction was tried, whatever the real face does.", "method": {"r²SCAN+rVV10": "Plane-wave PAW in the DFT code, with a cutoff of 450 eV (the middle of a smooth one), 3 × 3 k-points centred on Γ, Gaussian smearing of 0.15 eV extrapolated to zero, and a dipole correction. Spin is collinear, with a free moment. Each site and saddle is converged to 0.03 eV/Å on DFT's own forces, and each saddle's DFT curvature along its path is negative or nearly zero, unless a doubt says otherwise. Forces had an SCF tolerance of 1e-6 eV an atom, which is looser than the default. Each energy had the default, and the program's search for lower electronic states.", "PBEsol": "Converged in the same way at its own lattice constant (+0.6%), with a cutoff of 420 eV. Its points began at r²SCAN+rVV10's, and it had no search of its own for other sites or paths.", "RPBE": "Converged in the same way at its own lattice constant (+1.9%), with a cutoff of 420 eV. Its points began at r²SCAN+rVV10's, and it had no search of its own for other sites or paths.", "search": "The learned potential PET-MAD-S v1.6.0, corrected to this case's 61 r²SCAN+rVV10 points, proposed the structures. From 6 unlike places it found 4 sites and traced 4 paths between sites. Exchange with the surface's atoms isn't covered. Every energy here is DFT's, but which sites a saddle joins, and the stability of each point in other directions, rest on that corrected potential.", "left_out": "The energies have no zero-point or thermal part, and no spin–orbit coupling. The cell is neutral, and the surface has no defects but those named."}, "known_errors": ["No measurement on a strained, capped, alloyed or partly covered metal was compared. Against 87 measured barriers on flat faces, mostly of metals, r²SCAN+rVV10's median error is 26% (0.08 eV), more often too high than too low, which misses our mark of 20%. Between cases that share an adatom or a substrate and differ by over 0.1 eV, it has the right order in 169 of 186 pairs, with a mean error of 47% of the mean difference. The measurements have errors too, and those of different laboratories sometimes differ severalfold. On the 67 that all three have, the median errors are 25% in r²SCAN+rVV10, 26% in PBEsol and 19% in RPBE.", "Against 26 measured adsorption energies of metal atoms, nearly all on metals, r²SCAN+rVV10's median error is 26% (0.53 eV; always guessing the measured median gives 15%), and it binds too strongly in 21. That misses our mark of 10%.", "A harder search from other starts, begun on another potential, was made for 24 random cases of this sort. It changed none of 31 barriers by over 0.03 eV, and 2 more had a value in only one of the searches. Rearranged structures are only met by chance, and it met one over 0.1 eV below the usual search's lowest in 1 of those cases. In one its lowest site was 1.6 eV (20%) higher.", "In 15 random cases on flat metals, two more layers with a finer k-mesh and more vacuum changed barriers by a mean of 0.01 eV (2% of their mean size) and at most 0.03 eV, and adsorption energies by a mean of 0.04 eV (1% or less of their mean size) and at most 0.14 eV. In 1 case the larger cell gave no barrier. In one more the two cells' lowest sites were unlike structures, 2.8 eV apart.", "In 11 random cases on flat metals, a wider cell changed barriers by a mean of 0.01 eV (3% of their mean size) and at most 0.07 eV, and adsorption energies by a mean of 0.04 eV (1% of their mean size) and at most 0.11 eV. In one more the two cells' lowest sites were unlike structures, 1.1 eV apart."], "meanings": "An adsorption energy is from the clean slab and the free atom, and is negative where the atom binds. A barrier for hopping is the highest saddle on the lowest route that was found from the adatom's lowest site to a copy of it, less that site's energy. A structure counts as rearranged, and not as a site, if an atom of the slab has left its place, or if the adatom lies over 2 Å below where it would touch the slab from above (by covalent radii).", "doubts": ["Some of these results are doubtful; see the notes after them."], "energies_eV": {"barrier for hopping, in the easiest direction": {"r²SCAN+rVV10": 0.547, "PBEsol": 0.615, "RPBE": 0.511}, "adsorption energy": {"r²SCAN+rVV10": -4.013, "PBEsol": -5.129, "RPBE": -3.98}, "adsorption energy in the rearranged structure": {"r²SCAN+rVV10": -7.38}}, "agreement_between_methods": ["The barrier for hopping spans 0.104 eV among these 3 methods, or 19% of their mean size.", "The adsorption energy spans 1.149 eV among these 3 methods, or 26% of their mean size.", "They agree on the sign of each energy that more than one of them gives."], "rates_per_second": {"about": "At 25, 100, 250 and 400 °C, for crossing one copy of that saddle from the site that its barrier counts from, by transition-state theory with no tunnelling or recrossing. The prefactors haven't been checked against measurements, and an error of 0.1 eV in a barrier changes a rate 49-fold at 25 °C and 5.6-fold at 400 °C.", "hopping, in the easiest direction": {"prefactor": "6.2e12, 7.8e12, 1.1e13, 1.4e13 (assumed to be kT/h, so these rates may be tenfold off or more)", "r²SCAN+rVV10": "3.5e3, 3.2e5, 5.9e7, 1.1e9", "PBEsol": "2.5e2, 3.8e4, 1.3e7, 3.5e8", "RPBE": "1.4e4, 9.8e5, 1.3e8, 2.1e9", "fastest_over_slowest": "57, 25, 10, 6"}}, "routes_in_r²SCAN+rVV10": {"barrier for hopping, in the easiest direction": "Routes of this height span the whole plane. On the corrected potential one of them has 1 move, of 2.7 Å, and advances by (1.4, 2.4) Å."}, "sites_and_saddles_in_r²SCAN+rVV10": {"lowest site": {"nearest_neighbours_A": "1 Al at 2.30", "height_over_the_clean_slab's_outermost_atom_A": 1.56, "most_displaced_atom_of_the_slab": "Al, by 0.73 Å", "adatom's_Hirshfeld_moment_muB": 0.04, "change_in_the_work_function_eV": 0.06, "atoms_around_the_adatom_A": "W 0.00 0.00 0.00; Al 0.02 0.02 -2.30; Al 1.32 2.28 -0.88; Al 1.32 -2.28 -0.90; Al -2.63 0.01 -0.93; Al -1.31 2.28 -0.92; Al 2.63 0.00 -0.92; Al -1.31 -2.27 -0.96"}, "saddle of the hop": {"energy_over_the_lowest_site_eV": 0.547, "place": "0.3 Å from a bridge", "nearest_neighbours_A": "1 Al at 2.42, 1 Al at 2.49, 1 Al at 2.60, 1 Al at 2.68", "height_over_the_clean_slab's_outermost_atom_A": 1.74, "most_displaced_atom_of_the_slab": "Al, by 0.58 Å", "adatom's_Hirshfeld_moment_muB": 1.94, "cell's_moment_muB": 1.99, "change_in_the_work_function_eV": -0.16, "adatom's_rough_share_of_the_motion_along_the_path": 0.39, "atoms_around_the_adatom_A": "W 0.00 0.00 0.00; Al -0.81 0.98 -2.06; Al 0.72 -1.60 -1.77; Al 1.98 0.83 -1.47; Al -1.94 -1.41 -1.19; Al 0.64 3.24 -1.57; Al -3.48 0.88 -1.69; Al 3.46 -1.54 -1.70"}, "other site 1": {"energy_over_the_lowest_site_eV": 0.375, "nearest_neighbours_A": "1 Al at 2.39, 2 Al at 2.55, 2 Al at 2.73", "height_over_the_clean_slab's_outermost_atom_A": 1.72, "most_displaced_atom_of_the_slab": "Al, by 0.93 Å, with its neighbours 1 Al at 2.72, 1 W at 2.73, 1 Al at 2.80 Å", "adatom's_Hirshfeld_moment_muB": 1.28, "cell's_moment_muB": 1.26, "change_in_the_work_function_eV": -0.03, "atoms_around_the_adatom_A": "W 0.00 0.00 0.00; Al 0.87 0.50 -2.16; Al -2.03 0.39 -1.50; Al -0.68 -1.95 -1.50; Al 1.95 -1.72 -0.83; Al -0.52 2.55 -0.83; Al 2.14 2.82 -1.65; Al 3.51 0.45 -1.65"}, "other site 2": {"energy_over_the_lowest_site_eV": 0.538, "place": "a bridge", "nearest_neighbours_A": "2 Al at 2.46, 1 Al at 2.62, 1 Al at 2.67", "height_over_the_clean_slab's_outermost_atom_A": 1.78, "most_displaced_atom_of_the_slab": "Al, by 0.51 Å", "adatom's_Hirshfeld_moment_muB": 2.09, "cell's_moment_muB": 2.16, "change_in_the_work_function_eV": -0.19, "atoms_around_the_adatom_A": "W 0.00 0.00 0.00; Al 0.64 -1.37 -1.94; Al -0.86 1.24 -1.95; Al 1.88 1.09 -1.47; Al -2.03 -1.17 -1.29; Al 0.58 3.55 -1.71; Al 3.36 -1.28 -1.71; Al -3.56 1.14 -1.74; Al -0.79 -3.65 -1.74"}, "rearranged structure": {"energy_over_the_lowest_site_eV": -3.367, "nearest_neighbours_A": "1 Al at 2.49, 1 Al at 2.70, 6 Al at 2.71, 1 Al at 2.72, 1 Al at 2.73", "height_over_the_clean_slab's_outermost_atom_A": -0.13, "most_displaced_atom_of_the_slab": "Al, by 3.15 Å, with its neighbours 1 W at 2.49 Å", "adatom's_Hirshfeld_moment_muB": 0.2, "cell's_moment_muB": 0.59, "change_in_the_work_function_eV": -0.04, "atoms_around_the_adatom_A": "W 0.00 0.00 0.00; Al -0.58 0.48 2.37; Al 2.70 0.00 0.18; Al 1.35 -2.34 0.18; Al 1.35 2.34 0.16; Al -1.35 -2.34 0.17; Al 1.37 -0.79 -2.20; Al -0.01 1.58 -2.20; Al -1.38 -0.78 -2.20; Al -2.71 0.00 0.15; Al -1.37 2.36 0.14; Al 0.00 -3.17 -2.24; Al 2.75 1.59 -2.24; Al -2.76 1.60 -2.24"}}, "clean_surface": {"work_function_eV": {"r²SCAN+rVV10": 4.14, "PBEsol": 4.13, "RPBE": 4.01}}, "free_atom": {"moment_muB": {"r²SCAN+rVV10": 6.0, "PBEsol": 6.0, "RPBE": 6.0}, "note": "Each is that method's lowest state, while the real atom has 4 unpaired electrons (by ASE's table)."}, "notes_on_the_results": {"doubts": ["r²SCAN+rVV10 converged on a lower minimum than the one given, which the search's last paths don't include, so it may have missed a lower site.", "The search met a structure in which the atom has gone beneath the surface, or displaced or reacted with its atoms, and which is 3.37 eV lower in r²SCAN+rVV10. So any barriers are those of a metastable adatom, and the barrier to that structure, which wasn't calculated, may be lower."]}, "run_times": ["r²SCAN+rVV10 relaxation of a bulk metal in the DFT code (1 atoms): 7 s on 8 vCPUs (AMD EPYC).", "r²SCAN+rVV10 relaxation of a clean slab (64 atoms): 68 s on 16 vCPUs (AMD EPYC).", "search for sites and paths on the learned potential PET-MAD-S v1.6.0 (65 atoms): 719 s on 8 vCPUs (AMD EPYC).", "r²SCAN+rVV10 single points that steer the search in the DFT code, 12 runs (65 atoms): 40 to 200 s each on 16 vCPUs (AMD EPYC, AMD EPYC 9755, Intel Xeon).", "search for sites and paths on the learned potential PET-MAD-S v1.6.0, corrected to the DFT points so far, 12 runs (65 atoms): 123 to 930 s each on 8 vCPUs (AMD EPYC, Intel Xeon).", "r²SCAN+rVV10 points that settle a minimum, and its search for lower states, in the DFT code, 6 runs (65 atoms): 136 to 1,715 s each on 16 vCPUs (AMD EPYC, Intel Xeon).", "r²SCAN+rVV10 points that settle a saddle, and its search for lower states, in the DFT code, 4 runs (65 atoms): 229 to 738 s each on 16 vCPUs (AMD EPYC, Intel Xeon).", "r²SCAN+rVV10 single point of a clean slab, with the search for lower states, in the DFT code (64 atoms): 329 s on 16 vCPUs (Intel Xeon).", "r²SCAN+rVV10 states of a free atom in the DFT code (1 atoms): 31 s on 8 vCPUs (AMD EPYC).", "PBEsol relaxation of a bulk metal in the DFT code (1 atoms): 5 s on 8 vCPUs (AMD EPYC).", "PBEsol relaxation of a clean slab, 2 runs (64 atoms): 31 to 43 s each on 16 vCPUs (AMD EPYC, Intel Xeon).", "PBEsol single point of a clean slab, with the search for lower states, in the DFT code (64 atoms): 60 s on 16 vCPUs (AMD EPYC).", "PBEsol states of a free atom in the DFT code (1 atoms): 13 s on 8 vCPUs (AMD EPYC).", "PBEsol points that settle a minimum, and its search for lower states, in the DFT code, 3 runs (65 atoms): 139 to 221 s each on 16 vCPUs (AMD EPYC, Intel Xeon).", "PBEsol points that settle a saddle, and its search for lower states, in the DFT code, 2 runs (65 atoms): 279 to 346 s each on 16 vCPUs (Intel Xeon).", "PBEsol single points that steer the search in the DFT code, 3 runs (65 atoms): 21 to 86 s each on 16 vCPUs (AMD EPYC, Intel Xeon).", "RPBE relaxation of a bulk metal in the DFT code (1 atoms): 6 s on 8 vCPUs (AMD EPYC).", "RPBE relaxation of a clean slab, 2 runs (64 atoms): 24 to 107 s each on 16 vCPUs (Intel Xeon).", "RPBE single point of a clean slab, with the search for lower states, in the DFT code (64 atoms): 262 s on 16 vCPUs (Intel Xeon).", "RPBE states of a free atom in the DFT code (1 atoms): 13 s on 8 vCPUs (AMD EPYC).", "RPBE points that settle a minimum, and its search for lower states, in the DFT code, 2 runs (65 atoms): 239 to 283 s each on 16 vCPUs (Intel Xeon).", "RPBE points that settle a saddle, and its search for lower states, in the DFT code, 2 runs (65 atoms): 112 to 414 s each on 16 vCPUs (AMD EPYC, Intel Xeon).", "r²SCAN+rVV10 points that settle a minimum, and its search for lower states, in the DFT code (65 atoms): 49 s on one H100.", "PBEsol points that settle a minimum, and its search for lower states, in the DFT code (65 atoms): 24 s on one H100.", "RPBE points that settle a minimum, and its search for lower states, in the DFT code (65 atoms): 39 s on one H100."]}